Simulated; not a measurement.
{"formula": "BaMn2Ge2", "space_group": "I4/mmm", "property": "orbital make-up of the electronic states", "method": {"name": "r²SCAN, with Löwdin's projections of the states", "program": "our DFT code", "known_error": "In our tests on 61 crystals, our DFT code and VASP agreed within 0.05 eV on a centre and 1 point on a share nine times in ten, but another choice of orbitals often changes a share by 10 to 60% of itself, and typically moves a centre by 0.1 eV, or by 0.3 for an early metal's d and 0.7 for a metal's p."}, "notes": ["Our DFT code projects the states on free atoms' orbitals, made orthogonal by Löwdin's method, and our own script averages over energy, so counts and shares are approximate.", "A shell's centre is the mean energy of the middle 80% of its filled states, over all its element's atoms, and its marks are the means around their 10% and 90% points. Its count includes its share of the bonds, so a formally empty shell has one too.", "Energies are from the Fermi level, and states are counted down to −12 eV, or −17 for Ba 5p, Ge 4s and Ge 4p. A shell may have gaps between its marks, so its centre is a mean and needn't be a level. Weight in a distant band can pull a mark far out, and the centre too.", "Densities of states are of both spins, and are converged to about 5%, except beside narrow peaks and in dips. Those at the Fermi level are averaged over about 0.1 eV, so beside a steep edge they take in its tail.", "The rest of the states lies in shells that aren't named, such as most elements' outer s, or in no orbital, as between the atoms. Most metals' empty p shells aren't projected on, so their neighbours' counts and shares take in part of that weight.", "The empty d shell of Ba is projected on for the shares, and not for the counts.", "The d shell of Ba is wide enough to take in part of the neighbours' states, so its weight at the Fermi level can be too high.", "These states are calculated without spin–orbit coupling, which would split Ba 5p.", "The remaining notes are on the crystal's structure and ground state.", "r²SCAN can give a metal moments that are too large, or that the real one lacks, and can choose the wrong order.", "r²SCAN's large moments on Mn made several metals' volumes over 5% too large in our tests."], "values": {"filled_shells": {"Ba 5p": {"electrons_per_atom": 6.0, "centre_eV": -13.52, "lower_mark_eV": -13.7, "upper_mark_eV": -12.4}, "Mn 3d": {"electrons_per_atom": 5.5, "centre_eV": -3.38, "lower_mark_eV": -4.2, "upper_mark_eV": -1.4}, "Ge 4s": {"electrons_per_atom": 1.6, "centre_eV": -8.65, "lower_mark_eV": -9.7, "upper_mark_eV": -5.0}, "Ge 4p": {"electrons_per_atom": 3.7, "centre_eV": -2.51, "lower_mark_eV": -5.3, "upper_mark_eV": -1.0}}, "states_at_the_fermi_level_per_eV_per_atom": 0.18, "mean_states_per_eV_per_atom_in_ranges_from_the_fermi_level": {"−1.5 to 0 eV": 0.48, "−0.3 to 0 eV": 0.15, "0 to 0.3 eV": 0.35, "0 to 1.5 eV": 0.64}, "shares_at_the_fermi_level_percent": {"Mn 3d": 45, "Ge 4p": 29, "Ba 5d": 17, "Ge 4s": 2, "the rest": 8}, "states_at_the_fermi_level_per_eV_per_atom_of_its_element": {"Ba 5d": 0.15, "Mn 3d": 0.2, "Ge 4s": 0.007, "Ge 4p": 0.13}}, "structure": {"cell": {"a": 4.472, "c": 10.969}, "sites": [["Ba", "2a", 0, 0, 0], ["Mn", "4d", 0, 0.5, 0.25], ["Ge", "4e", 0, 0, 0.3729]], "relaxed_in": "r²SCAN", "starting_structure": "a calculated one from the Materials Project"}, "ground_state": {"method": "r²SCAN", "program": "our DFT code", "energy_above_hull_meV_per_atom": 0, "magnetic_order": "antiferromagnetic"}, "notes_on_the_results": {"notes": ["Within 1.5 eV of the Fermi level the density of states, per eV and atom and averaged over about 0.1 eV, is highest (1.47) at the upper end of that range. Within 1.5 eV of the Fermi level it is lowest (0.14) at −0.10 eV."]}, "run_times": {"this_property": ["Our DFT code, r²SCAN single point with density of states, 2 runs (5 atoms, 9×9×9 k-mesh, 16×16×16 k-mesh for the density of states, spin-polarised): 29 to 34 s each on 16 vCPUs (AMD EPYC).", "Of these, the runs added for the analysis of the shells (methods run: r²SCAN) used 9.1 vCPU-minutes.", "Of these, the runs added for the analysis of the Fermi level (methods run: r²SCAN) used 7.7 vCPU-minutes.", "A calculation may also rest on runs that weren't added for it."]}}